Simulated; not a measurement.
{"material": "amorphous Ge₃₈Ga₂₇Se₃₅", "family": "selector and phase-change alloys", "design": {"base": "Ge", "second": "Ga", "second_percent": 27, "third": "Se", "third_percent": 35, "fourth": null, "fourth_percent": 0}, "nominal_atomic_percent": {"Ga": 27.0, "Ge": 38.0, "Se": 35.0}, "method": "One cell of this glass, which learned potentials quenched from the melt and DFT then relaxed. One cell's values scatter about the glass's. The melts were cooled under a load, which was chosen to bring six trial glasses near their measured densities. So fast a quench leaves more disorder than a real glass has, and the composition may really crystallise or unmix. VASP then calculated the cells in r²SCAN+rVV10 at one k-point, without spin. A cell counts as relaxed if no force is over 0.15 eV/Å. A learned potential proposes how the ions follow a strain or a field, and directions in which it slides are pinned. That can leave one cell's modulus a fifth too high. The moduli are Voigt's averages, an upper bound. Neighbours are counted within 0.4 Å of the sum of their covalent radii but not across four-membered rings, and their means are over the atoms. The mean bond length averages each kind of bond's median. The formation energy is from the elements' crystals and molecules, whose runs had their own cutoff and k-meshes, with no correction. The electrons' responses are plain r²SCAN's. The spectrum is of independent electrons on a finer mesh, with the empty bands raised by HSE06's shift. Tauc's line is fitted where α is 100,000 to 400,000 per cm. The index is at 1550 nm, from that spectrum alone. The index leaves out the defects' absorption, below the Tauc gap or under 0.25 eV in r²SCAN. A nearly gapless cell's index can be a fifth from the others'.", "check_against_measurements": {"summary": "Against measurements on chalcogenide films and glasses, this method's mean error, and its root-mean-square error in a change, were: density 3% low and 4% (32 cases, and 1 with no value); Young's modulus 14% low and 20% (32 cases); index 7% high and 11% (18 cases); dielectric constant κ 4% high and 24% (8 cases, and 2 with no value); Tauc gap 22% low and 29% (27 cases). Over amorphous materials of all sorts, they were 1% high and 2% for 50 bond lengths, and 1% high and 13% for 53 coordination numbers. Between like materials the Tauc gap did no better than predicting no change. There were too few cases to judge dielectric constant κ. No formation energy or thermal conductivity was compared.", "properties": {"density": {"bar": "met", "least_change_taken_as_resolved": "10%"}, "Young's modulus": {"bar": "missed, with an error in a change of 20%, against a bar of 13% and 44% for predicting no change", "least_change_taken_as_resolved": "22%"}, "refractive index": {"bar": "missed, with an error in a change of 11%, against a bar of 3.5% and 22% for predicting no change", "least_change_taken_as_resolved": "13%"}, "mean bond length": {"bar": "missed, with an error in a change of 2.7% among films, against a bar of 2% and 22% for predicting no change", "least_change_taken_as_resolved": "4%"}, "mean coordination number": {"bar": "missed, with an error in a change of 13% (15% among films), against a bar of 10% and 69% for predicting no change", "least_change_taken_as_resolved": "17%"}}, "failed": {"Tauc gap, between like materials": "an error in a change of 29%, against a bar of 9% and 24% for predicting no change"}}, "atoms_in_the_cell": {"Ga": 26, "Ge": 37, "Se": 34}, "density_g_per_cm3": 4.98, "youngs_modulus_gpa": 63.252, "mean_coordination": 3.546, "mean_bond_length_angstrom": 2.475, "formation_energy_ev_per_atom": -0.231, "bulk_modulus_gpa": 41.824, "shear_modulus_gpa": 25.342, "failures": [], "structure_from_the_learned_potential": {"cubic_cell_side_angstrom": 13.382, "positions_angstrom": {"Ga": [[8.619, 3.644, 0.148], [9.013, 8.035, 9.771], [11.431, 0.65, 0.821], [11.29, 0.264, 4.882], [6.291, 11.893, 4.26], [8.48, 11.365, 11.306], [6.499, 3.432, 5.116], [8.409, 0.353, 10.942], [3.871, 1.383, 2.919], [0.84, 12.63, 2.87], [10.747, 4.643, 0.596], [7.077, 0.014, 1.04], [0.879, 1.757, 7.02], [0.469, 9.267, 6.217], [5.394, 2.12, 8.821], [3.575, 8.682, 11.962], [0.414, 3.181, 2.858], [3.874, 11.428, 9.561], [11.215, 12.281, 7.922], [6.647, 10.107, 7.376], [8.252, 4.598, 9.048], [6.746, 7.386, 0.186], [2.211, 3.082, 9.951], [9.969, 2.326, 7.599], [1.117, 12.79, 12.256], [0.974, 9.3, 1.314]], "Ge": [[8.451, 6.667, 6.069], [3.988, 5.016, 12.52], [9.984, 8.901, 1.656], [2.544, 12.195, 4.781], [3.328, 5.973, 1.368], [10.679, 6.537, 2.217], [13.287, 8.328, 12.697], [11.805, 9.94, 7.4], [6.77, 9.495, 3.728], [4.531, 13.333, 8.097], [7.554, 9.369, 1.39], [0.619, 3.459, 5.276], [11.285, 10.267, 3.225], [5.438, 1.814, 1.195], [5.71, 5.918, 1.949], [5.468, 7.401, 3.94], [0.057, 9.133, 3.641], [12.855, 5.636, 5.646], [0.277, 5.887, 12.943], [0.983, 5.343, 1.889], [6.758, 3.713, 1.77], [12.889, 6.76, 3.394], [8.138, 9.061, 5.667], [1.351, 8.825, 10.719], [0.012, 6.99, 9.427], [8.432, 3.212, 3.572], [11.796, 12.61, 2.761], [6.591, 2.031, 10.873], [2.799, 9.934, 5.916], [4.74, 2.495, 12.412], [3.009, 0.713, 6.382], [6.969, 11.216, 13.219], [10.777, 6.178, 7.013], [4.208, 2.428, 5.068], [10.263, 10.225, 5.496], [10.85, 8.819, 12.76], [11.204, 7.999, 8.689]], "Se": [[4.255, 9.486, 7.927], [4.257, 12.304, 3.079], [7.473, 2.852, 7.482], [6.086, 5.892, 5.791], [12.599, 0.741, 12.134], [11.977, 4.625, 11.962], [3.322, 8.406, 1.014], [2.862, 4.392, 4.992], [7.979, 13.273, 3.277], [1.44, 11.3, 10.187], [2.012, 5.3, 11.201], [11.51, 2.803, 2.097], [10.443, 0.776, 9.365], [10.646, 4.43, 8.735], [5.304, 6.932, 11.558], [9.081, 7.213, 12.073], [13.085, 13.048, 6.502], [10.784, 2.554, 5.425], [7.375, 6.713, 8.573], [10.793, 10.794, 11.471], [3.205, 7.997, 4.487], [9.11, 1.118, 13.276], [1.678, 1.391, 1.892], [9.52, 12.451, 6.102], [0.142, 2.395, 9.163], [3.955, 3.982, 8.619], [0.974, 6.962, 7.071], [8.852, 5.772, 3.614], [2.97, 1.203, 11.37], [1.857, 11.567, 0.83], [7.447, 9.884, 9.688], [4.694, 10.929, 11.956], [7.551, 4.18, 11.298], [6.364, 12.455, 6.746]]}}, "structure_relaxed_by_dft": {"cubic_cell_side_angstrom": 13.381, "positions_angstrom": {"Ga": [[8.768, 3.603, 13.369], [9.036, 8.121, 9.806], [11.474, 0.651, 0.703], [11.049, 0.288, 4.667], [6.301, 11.892, 4.289], [8.591, 11.361, 11.262], [6.295, 3.575, 5.392], [8.445, 0.337, 10.886], [3.914, 1.442, 2.972], [0.85, 12.617, 2.92], [10.802, 4.664, 0.496], [7.066, 13.307, 0.976], [0.851, 1.833, 7.029], [0.498, 9.299, 6.214], [5.287, 2.02, 8.906], [3.606, 8.664, 12.019], [0.386, 3.177, 2.87], [3.922, 11.36, 9.58], [11.102, 12.333, 7.831], [6.703, 10.163, 7.373], [8.337, 4.627, 9.125], [6.753, 7.373, 0.233], [2.202, 3.014, 10.021], [9.758, 2.385, 7.4], [1.164, 12.744, 12.259], [1.052, 9.237, 1.374]], "Ge": [[8.391, 6.718, 6.273], [4.034, 4.995, 12.539], [9.988, 8.893, 1.635], [2.544, 12.178, 4.785], [3.423, 5.865, 1.428], [10.731, 6.518, 2.167], [13.363, 8.253, 12.737], [11.831, 9.993, 7.398], [6.762, 9.5, 3.767], [4.468, 13.263, 8.096], [7.553, 9.36, 1.403], [0.517, 3.501, 5.278], [11.294, 10.24, 3.166], [5.52, 1.761, 1.276], [5.843, 5.825, 2.025], [5.449, 7.407, 3.933], [0.094, 9.165, 3.664], [12.8, 5.709, 5.61], [0.379, 5.826, 12.936], [1.039, 5.31, 1.902], [7.018, 3.6, 1.691], [12.93, 6.784, 3.35], [8.164, 9.07, 5.694], [1.392, 8.781, 10.736], [13.359, 6.957, 9.482], [8.218, 3.534, 3.857], [11.787, 12.601, 2.642], [6.558, 1.924, 10.898], [2.845, 9.931, 5.923], [4.794, 2.494, 12.498], [2.91, 0.675, 6.422], [7.041, 11.14, 13.149], [10.768, 6.262, 7.001], [4.087, 2.456, 5.139], [10.324, 10.17, 5.447], [10.907, 8.785, 12.763], [11.212, 8.061, 8.718]], "Se": [[4.328, 9.457, 7.886], [4.278, 12.36, 3.113], [7.353, 2.949, 7.588], [6.01, 6.015, 5.888], [12.622, 0.65, 12.017], [12.068, 4.647, 11.869], [3.423, 8.329, 1.096], [2.776, 4.461, 5.098], [8.042, 13.122, 3.178], [1.487, 11.296, 10.208], [2.085, 5.278, 11.19], [11.523, 2.792, 1.99], [10.325, 0.861, 9.201], [10.679, 4.379, 8.58], [5.347, 6.92, 11.586], [9.116, 7.213, 12.066], [12.812, 13.291, 6.367], [10.348, 2.657, 5.073], [7.402, 6.719, 8.65], [10.91, 10.72, 11.415], [3.198, 7.864, 4.626], [9.143, 1.094, 13.223], [1.697, 1.388, 1.942], [9.436, 12.369, 5.97], [0.121, 2.456, 9.175], [3.903, 3.907, 8.623], [0.939, 6.974, 7.072], [8.825, 5.925, 3.622], [3.025, 1.167, 11.456], [1.832, 11.533, 0.852], [7.399, 9.913, 9.718], [4.698, 10.938, 11.982], [7.52, 4.106, 11.302], [6.386, 12.527, 6.77]]}}, "run_times": ["melt and quench on a learned NEP in LAMMPS, and an anneal on PET-MAD-S 1.6, 6 runs (97 to 103 atoms): 1,007 to 1,607 s each on 4 vCPUs (AMD EPYC).", "r²SCAN+rVV10 relaxation in VASP, 6 runs (97 to 103 atoms): 354 to 989 s each on 16 vCPUs (AMD EPYC, Intel Xeon).", "r²SCAN response to a field in VASP, 3 runs (97 to 103 atoms): 1,316 to 1,507 s each on 16 vCPUs (AMD EPYC, Intel Xeon).", "r²SCAN+rVV10 force constants in VASP, 3 runs (97 to 103 atoms): 523 to 703 s each on 16 vCPUs (AMD EPYC, Intel Xeon).", "r²SCAN+rVV10 elastic constants in VASP, 6 runs (97 to 103 atoms): 363 to 1,012 s each on 16 vCPUs (AMD EPYC, Intel Xeon).", "HSE06 levels in VASP, 4 runs (97 to 103 atoms): 108 to 162 s each on 16 vCPUs (AMD EPYC, Intel Xeon).", "r²SCAN optical spectrum in VASP, 4 runs (97 to 103 atoms): 331 to 564 s each on 16 vCPUs (AMD EPYC, Intel Xeon).", "r²SCAN response to a field in VASP, with no result: 120 s on 16 vCPUs (AMD EPYC)."]}